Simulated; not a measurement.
{"formula": "Na3MnBr6", "space_group": "C2/c", "property": "Bader charges", "method": {"name": "r²SCAN+U+rVV10 (U = 1.7 eV on Mn), with Bader's analysis of the density", "program": "our DFT code", "known_error": "In our tests on over 100 crystals, our DFT code's and VASP's mean charges of an element differed by 0.01 e in the median, and by about 0.3 e at most, in perchlorates, where our DFT code's match a calculation with all the electrons."}, "notes": ["Sites are numbered by element in the order of the structure's list, and are given only where an element's atoms differ by 0.05 e or more.", "A Bader charge is not an oxidation state: in a salt it's usually smaller, and in an alloy it also counts how the atoms share the space.", "Our own script averages the atoms' charges, and gives any maximum of the density on a bond between two like atoms of a non-metal or metalloid to those atoms.", "The remaining notes are on the crystal's structure and ground state.", "In our tests on five chlorides and bromides, the gap in r²SCAN with a U was up to 1.5 eV too narrow.", "r²SCAN+U+rVV10 can choose the wrong magnetic order, or give one to a crystal that really has none."], "structure": {"cell": {"a": 7.035, "b": 12.681, "c": 12.695, "beta": 92.48}, "sites": [["Na", "4e", 0, 0.0082, 0.25], ["Na", "8f", 0.0032, 0.3363, 0.961], ["Mn", "4e", 0, 0.3346, 0.25], ["Br", "8f", 0.1313, 0.1844, 0.1276], ["Br", "8f", 0.1582, 0.4759, 0.1287], ["Br", "8f", 0.2079, 0.1578, 0.6326]], "relaxed_in": "r²SCAN+U+rVV10 (U = 1.7 eV on Mn)", "starting_structure": "a calculated one from the Open Quantum Materials Database"}, "values": {"mean_charges_e": {"Na": 0.87, "Mn": 1.44, "Br": -0.68}, "charges_of_unlike_sites_e": {"Br1": -0.72, "Br2": -0.72, "Br3": -0.6}, "mean_basin_volumes_Å3": {"Na": 9.6, "Mn": 10.9, "Br": 40.0}}, "ground_state": {"method": "r²SCAN+U+rVV10", "program": "our DFT code", "energy_above_hull_meV_per_atom": 63, "magnetic_order": "ferromagnetic"}, "notes_on_the_results": {"notes": ["The remaining notes are on the crystal's structure and ground state.", "The crystal's relaxation began in space group P-31c with 20 atoms in the primitive cell, and didn't keep that symmetry."]}, "run_times": {"this_property": ["Our DFT code, r²SCAN+U+rVV10 single point with Bader charges (40 atoms, 96 k-points, spin-polarised): 7.8 min on 16 vCPUs (Intel Xeon)."]}}